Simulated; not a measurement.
{"formula": "TiRh4Zn3", "space_group": "I4/mmm", "property": "Bader charges", "method": {"name": "r²SCAN, with Bader's analysis of the density", "program": "our DFT code", "known_error": "In our tests on over 100 crystals, our DFT code's and VASP's mean charges of an element differed by 0.01 e in the median, and by about 0.3 e at most, in perchlorates, where our DFT code's match a calculation with all the electrons."}, "notes": ["A Bader charge is not an oxidation state: in a salt it's usually smaller, and in an alloy it also counts how the atoms share the space.", "Our own script averages the atoms' charges, and gives any maximum of the density on a bond between two like atoms of a non-metal or metalloid to those atoms.", "Electrons between the atoms, as in an electride, count as an atom's unless the density has a maximum there."], "structure": {"cell": {"a": 4.247, "c": 12.001}, "sites": [["Ti", "2a", 0, 0, 0], ["Rh", "8g", 0, 0.5, 0.126], ["Zn", "2b", 0, 0, 0.5], ["Zn", "4e", 0, 0, 0.2515]], "relaxed_in": "r²SCAN", "starting_structure": "a calculated one from the Alexandria database"}, "values": {"mean_charges_e": {"Ti": 1.56, "Rh": -0.69, "Zn": 0.4}, "mean_basin_volumes_Å3": {"Ti": 8.9, "Rh": 16.8, "Zn": 10.7}}, "ground_state": {"method": "r²SCAN", "program": "our DFT code", "energy_above_hull_meV_per_atom": 0, "magnetic_order": "none"}, "run_times": {"this_property": ["Our DFT code, r²SCAN single point with Bader charges (8 atoms, 800 k-points): 19 s on 4 vCPUs (AMD EPYC)."]}}